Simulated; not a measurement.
{"formula": "Mg5TeSe4", "space_group": "I-4m2", "property": "lattice thermal conductivity", "of": {"temperature_K": 600}, "method": {"name": "the phonons' Boltzmann equation with three-phonon, four-phonon and isotope scattering, and wave-like tunnelling between branches, on forces from r²SCAN+rVV10", "program": "The DFT code, phono3py 4.13 and FourPhonon 1.3, with our own scripts for the force constants", "known_error": "In our tests near 300 K, some in PBEsol, crystals that were too anharmonic for this method or had imaginary modes came out at 0.3 to 4 times the measured value."}, "notes": ["Te and Se are ordered here on sites with like surroundings, over which a real sample may mix them at random. The conductivity is the ordered model's. Scattering by disorder is left out, so the disordered alloy's may be several times lower, above all where it mixes unlike masses.", "An element's sites are numbered in the order in which the structure lists them.", "Wavevectors q are in the reciprocal axes of the conventional cell.", "The values leave out spin–orbit coupling.", "The remaining notes are on the crystal's structure and ground state.", "The gap in r²SCAN+rVV10 is typically 20 to 30% too narrow, by our tests."], "caution": "Some of these results are doubtful; see the notes after them.", "values": {"conductivity_W_per_m_K": null}, "structure": {"cell": {"a": 4.274, "c": 29.988}, "sites": [["Mg", "2a", 0, 0, 0], ["Mg", "4e", 0, 0, 0.1925], ["Mg", "4e", 0, 0, 0.4041], ["Te", "2c", 0, 0.5, 0.25], ["Se", "4f", 0, 0.5, 0.048], ["Se", "4f", 0, 0.5, 0.6441]], "relaxed_in": "r²SCAN+rVV10", "starting_structure": "a calculated one, made by putting other elements into a structure from the Materials Project or the Crystallography Open Database and relaxing it with the learned potential PET-OMat"}, "ground_state": {"method": "r²SCAN+rVV10", "program": "dft", "energy_above_hull_meV_per_atom": 30, "magnetic_order": "none"}, "notes_on_the_results": {"notes": ["The conductivity isn't settled, since in displacements as large as thermal motion's at 600 K the cubic forces are 30.7% of the harmonic ones, and we trust force constants of the lattice at rest only up to 30%. Its phonons' widths are on average 2.3% of their frequencies. The fitted force constants give no imaginary phonon.", "The solution itself came to 4.96 W/(m K), as a mean over directions. That and the figures below may be far off, and count as no values. In our tests, crystals that were too anharmonic mostly came out at 0.4 to 0.9 times their measured conductivities, but CuI at 4 times. The force constants were fitted to the forces in 128 randomly displaced supercells, with Born charges found by perturbation theory with r²SCAN.", "By direction, the solution came to 5.76 W/(m K) in the plane of a and b, and 3.36 along c.", "The heat capacity is 1.48 MJ/(m³ K). In displacements as large as classical thermal motion's, the cubic forces are 31% of the harmonic ones. The strongest bonds set that figure, which says little of a loosely held atom. Over all the modes, most of which carry little heat, the phonons' widths are on average 2.3% of their frequencies, and would be 0.9% without four-phonon scattering. Four-phonon collisions make 29% of the scattering of those that carry the heat.", "Half of the heat is carried by phonons below 50 cm⁻¹, and nine tenths below 98, in a spectrum that reaches 334 and whose widest gap runs from 168 to 250. Half is carried by free paths of over 25 nm, in modes that hold 2.7% of the heat capacity. Half is carried by phonons that are faster than 2.1 km/s, and half by those that live longer than 12 ps. These medians follow whichever modes still carry the heat, so more scattering can raise them.", "By frequency, in steps of 20 cm⁻¹ from zero, the shares of the heat are 14, 25, 20, 18, 13, 4 and 3%, with 2% above 140. By branch, counted from the lowest at each wavevector, the first 6 carry 15, 19, 17, 7, 7 and 6%, and the other 24 together 29%.", "These are the 8 modes with the largest shares of the heat on this mesh of 1,014 wavevectors, each with its number of equivalent wavevectors, its frequency, speed and lifetime, and their joint share: branch 3 at q = (1/13, 0, 0), ×4, 28 cm⁻¹, 4.5 km/s, 68 ps, 3.7%; branch 3 at q = (1/13, 0, 1/3), ×8, 35 cm⁻¹, 4.6 km/s, 37 ps, 3.4%; branch 2 at q = (1/13, 0, 0), ×4, 17 cm⁻¹, 2.7 km/s, 140 ps, 2.8%; branch 2 at q = (1/13, 0, 1/3), ×8, 14 cm⁻¹, 2.2 km/s, 96 ps, 2.0%; branch 2 at q = (0, 0, 1/3), ×2, 10 cm⁻¹, 2.6 km/s, 340 ps, 1.5%; branch 1 at q = (0, 0, 1/3), ×2, 10 cm⁻¹, 2.6 km/s, 340 ps, 1.5%; branch 2 at q = (1/13, 1/13, 1/3), ×8, 25 cm⁻¹, 2.7 km/s, 56 ps, 1.5%; branch 3 at q = (0, 0, 1/3), ×2, 15 cm⁻¹, 4.1 km/s, 130 ps, 1.5%. The modes nearest Γ also stand for the longer waves that the mesh misses, so their shares, and those of the lowest frequencies, depend on the mesh. The four-phonon rates are sampled at random, so the lifetime and share of a mode that is scattered mostly that way can be far off.", "It would be 48% higher without four-phonon scattering, 2% higher with one isotope of each element, and 3% lower by relaxation times, which treat every collision as resisting the flow. Tunnelling between modes gives 3% of it, or 0.16 W/(m K), which is left out of the shares of the heat above. Our own correction for the longest sound waves, which phono3py's mesh samples poorly, gives 8% of the conductivity. In grains of 100 nm, whose walls scatter every phonon, it is 3.36 W/(m K), or 68% as much. Of the heat in those grains, tunnelling aside, half is carried below 62 cm⁻¹ and nine tenths below 111, and the lowest three branches carry 37%. With the bulk crystal's tunnelling, the conductivity within such a grain is 4.05 W/(m K) along a, 4.05 along b and 1.97 along c. Tunnelling isn't calculated again for the mean values without four-phonon scattering, with one isotope of each element and in grains, but is held at 0.16 W/(m K).", "By the fitted force constants, the lowest optical mode at Γ is 46 cm⁻¹, moving the atoms mostly perpendicular to c, with 46% of its kinetic energy on Te, 35% on Se (21% on Se1 and 13% on Se2) and 20% on Mg (12% on Mg2); and the lowest mode of the waves that double the cell, at the zone-boundary point q = (0, 0, 1), is 27 cm⁻¹, moving the atoms mostly perpendicular to c, with 54% of its kinetic energy on Se (30% on Se1 and 24% on Se2), 25% on Te and 21% on Mg. Under 40 cm⁻¹ the fit can be off by tens of cm⁻¹, and can hide a weak instability.", "A separate calculation of its harmonic spectrum, by frozen waves, found no imaginary mode at its own wavevectors."]}, "run_times": {"this_property": ["Drawing of randomly displaced supercells: 1 s on 4 vCPUs (AMD EPYC).", "r²SCAN+rVV10 single point, 19 runs: from 8 s (40 atoms, 6 k-points) to 19 s (50 atoms, 2×2×2 k-mesh) on 16 vCPUs, summing to 4.1 min.", "r²SCAN+rVV10 single point, 113 runs: from 14 s (50 atoms, 4 k-points) to 2.4 min (40 atoms, 12 k-points) on 4 vCPUs, summing to 81 min.", "r²SCAN DFPT permittivity and Born charges with their ground state (10 atoms, 81 k-points, further k-points of its own for the field's response): 41 s on 4 vCPUs (AMD EPYC 9R05).", "phono3py and FourPhonon, phonon Boltzmann transport with three-phonon scattering and randomly sampled four-phonon processes, after a fit of force constants to given forces (10 atoms, 1,014 three-phonon q-points): 3.7 min on 16 vCPUs (AMD EPYC).", "Together these used 7.5 vCPU-hours."]}}